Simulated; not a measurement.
{"formula": "Sr10MnRu4O20", "space_group": "I4/mmm", "property": "a calculation that gave no result", "of": {"calculation": "the analysis of the Fermi level", "settings": {"has_empty_d": true}}, "method": {"name": "the analysis of the Fermi level, for the crystal as relaxed in r²SCAN+U (U = 1.7 eV on Mn)", "program": "dft"}, "notes": ["The remaining notes are on the crystal's structure and ground state.", "r²SCAN+U can choose the wrong magnetic order, or give one to a crystal that really has none."], "caution": "The crystal's structure or ground state is in some doubt; see the notes after the results.", "structure": {"cell": {"a": 3.876, "c": 63.222}, "sites": [["Sr", "4e", 0, 0, 0.069], ["Sr", "4e", 0, 0, 0.1285], ["Sr", "4e", 0, 0, 0.2708], ["Sr", "4e", 0, 0, 0.3298], ["Sr", "4e", 0, 0, 0.4726], ["Mn", "2a", 0, 0, 0], ["Ru", "4e", 0, 0, 0.1997], ["Ru", "4e", 0, 0, 0.401], ["O", "4c", 0, 0.5, 0], ["O", "4e", 0, 0, 0.0308], ["O", "4e", 0, 0, 0.1672], ["O", "4e", 0, 0, 0.2323], ["O", "4e", 0, 0, 0.3683], ["O", "4e", 0, 0, 0.433], ["O", "8g", 0, 0.5, 0.0992], ["O", "8g", 0, 0.5, 0.1997]], "relaxed_in": "r²SCAN+U (U = 1.7 eV on Mn)", "starting_structure": "a calculated one from the Materials Project"}, "ground_state": {"method": "r²SCAN+U", "program": "dft", "energy_above_hull_meV_per_atom": 6, "magnetic_order": "ferrimagnetic", "kind_of_order_is_decided_in_this_method": false}, "notes_on_the_results": {"notes": ["The DFT code has no result, since this run didn't finish.", "The remaining notes are on the crystal's structure and ground state.", "The magnetic order is undecided, since the lowest states are too close to rank with confidence.", "In its magnetic order, a distortion strains the crystal by up to 0.5% and shifts atoms by up to 0.03 Å, which is averaged out in the structure that is given.", "The crystal comes out as a metal with its U, which suits insulators: a U favours moments, and an order of charges or orbitals that would open a gap can be missed.", "The ground state leaves out spin–orbit coupling, which is strong on Ru, and can change or remove the moments, and with them the order and any gap."]}, "run_times": {"this_calculation": ["r²SCAN+U single point with density of states, out of memory (140 atoms, 243 k-points, 1,445-point k-mesh for the density of states, spin-polarised): 3.0 min on 32 vCPUs (Intel Xeon)."]}}